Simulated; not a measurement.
{"formula": "Tl3IF2", "space_group": "P2_1/m", "property": "refractive index and optical absorption", "method": {"name": "r²SCAN with spin–orbit coupling, by independent particles, with the shift that would give HSE06's gap without the coupling, and without excitons, local fields or phonons", "program": "dft", "known_error": "In our tests it missed 15 measured gaps of compounds of Tl, Pb or Bi by 0.4 eV on average, mostly too low, and eight refractive indices were 4% too high."}, "notes": ["Each transition is smeared by 0.1 eV, which limits how well an onset is placed.", "In our tests on five halides of Tl or Pb, HSE06's gap with the coupling was 0.4 to 1.0 eV narrower than the measured one.", "The remaining notes are on the crystal's structure and ground state.", "Without spin–orbit coupling, the gap in r²SCAN+rVV10 of a halide of Tl or Pb is typically about 10% too narrow.", "With spin–orbit coupling a gap in r²SCAN+rVV10 is usually too narrow, so it needn't be nearer the real one than the gap without."], "values": {"refractive_index_at_long_wavelengths": 2.31, "electronic_permittivity": 5.32, "refractive_index_at_589_nm": 2.48, "refractive_index_at_589_nm_by_polarisation": {"at 14° from a": 2.45, "along b": 2.45, "at 23° from c": 2.54}, "birefringence_at_long_wavelengths": 0.063, "birefringence_at_589_nm": 0.09, "abbe_number": 9.1, "onset_of_direct_absorption_at_1_per_μm_eV": 3.12, "onset_above_band_gap_eV": 0.33, "onset_of_direct_absorption_at_10_per_μm_eV": 3.38, "direct_absorption_at_589_nm_per_μm": 0, "efficiency_of_an_ideal_solar_cell_0.5_μm_thick_by_direct_absorption_percent": 3.2}, "structure": {"cell": {"a": 7.184, "b": 6.254, "c": 7.36, "beta": 99.54}, "sites": [["Tl", "2e", 0.1245, 0.25, 0.2902], ["Tl", "2e", 0.621, 0.25, 0.9534], ["Tl", "2e", 0.674, 0.25, 0.4397], ["I", "2e", 0.1254, 0.25, 0.8253], ["F", "4f", 0.4033, 0.0025, 0.3033]], "relaxed_in": "r²SCAN+rVV10", "starting_structure": "a calculated one from the Alexandria database"}, "ground_state": {"method": "r²SCAN+rVV10", "program": "dft", "energy_above_hull_meV_per_atom": 6, "magnetic_order": "none"}, "notes_on_the_results": {"notes": ["Every transition is moved up by 0.37 eV, which without the coupling would make the least direct gap 3.41 eV, as in HSE06. The coupling narrows r²SCAN's least direct gap by 0.49 eV, to 2.55 eV, which the shift makes 2.91 eV. It narrows r²SCAN's band gap by 0.37 eV, and the same change turns the 3.16 eV in HSE06 into 2.79 eV.", "The polarisations' onsets lie close together: their spread, from where one reaches 1 per μm to where all do, is 0.04 eV.", "Up to 10 eV, the mean ε₂, smoothed by 0.1 eV, has a peak of 8.1 at 4.6 eV.", "Sunlight (AM1.5G) offers 3.2 mA/cm² above the band gap of 2.79 eV, of which a film 500 nm thick on a mirror, with no reflection at its front, absorbs 1.4 by direct transitions. With only the radiative loss of a perfect absorber with that gap, a film's efficiency would be 3.2%.", "Without the coupling, by the same functional and shift, absorption would reach 1 per μm at 3.47 eV, which is 0.31 eV above its band gap of 3.16 eV; the index at 589 nm would be 2.40; the Abbe number would be 11.7; a film's efficiency would be 1.3%."]}, "run_times": {"this_property": ["r²SCAN single point, 2 runs (12 atoms): 18 s (36 k-points) and 30 s (120 k-points) on 4 vCPUs (Intel Xeon).", "r²SCAN single point with band energies (12 atoms, 36 k-points, bands at 92 k-points): 15 s on 16 vCPUs (Intel Xeon).", "r²SCAN single point with band energies, 2 runs (12 atoms, 36 k-points): 21 s (bands at 8 k-points) and 37 s (bands at 43 k-points) on 4 vCPUs (Intel Xeon).", "HSE06 single point with band energies (12 atoms, 36 k-points, bands at 11 k-points): 55 s on 16 vCPUs (Intel Xeon).", "r²SCAN+SOC single point with band energies (12 atoms, 36 k-points, with a search for the band edges over many further k-points): 21 s on 16 vCPUs (Intel Xeon).", "r²SCAN+SOC single point with independent-particle optics (12 atoms, 36 k-points, 972-point k-mesh for the optics, 258 bands): 7.2 min on 16 vCPUs (AMD EPYC).", "r²SCAN single point with independent-particle optics (12 atoms, 36 k-points, 972-point k-mesh for the optics, 129 bands): 40 s on 16 vCPUs (AMD EPYC).", "r²SCAN single point with independent-particle optics (12 atoms, 54 k-points, 129 bands, k·p interpolation between the k-points): 2.1 min on 4 vCPUs (Intel Xeon).", "Together these used 2.8 vCPU-hours."]}}